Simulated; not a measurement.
{"formula": "C12H12NaO12Yb", "space_group": "C222_1", "property": "electric field gradients and quadrupole couplings", "method": {"name": "r²SCAN+rVV10", "program": "dft", "known_error": "In our tests on 74 crystals, none a known magnet or with a U, 83 quadrupole couplings lay typically 10% from the measured ones, but small ones can be far off, and in four salts with nearly degenerate d orbitals Fe's Mössbauer splittings were mostly 1.6 to 3 times too large."}, "notes": ["The gradients are for atoms at rest. Vzz is the tensor's principal value of largest size. A coupling is the size of eQVzz/h, for the isotope's tabulated quadrupole moment Q (Stone, IAEA, INDC(NDS)-0833, 2021). A site's number counts its element's sites in the structure's order.", "Spin–orbit coupling is left out, which can move the gradients at and beside Yb. In our tests it moved some heavy elements' by next to nothing, and Bi's in Bi₂Se₃ by over half.", "The gradients are those of the magnetic state, whose order, uneven filling of the orbitals or slight distortion can give a site a gradient or an asymmetry that the structure's symmetry forbids. Where it makes a site's atoms differ, the largest is given. An NQR line leaves out the hyperfine field of that order, which would split it.", "Our tests had no ²H. Where water or a CH₃, NH₃ or NH₄ group turns, a measured coupling is an average, and can be far smaller.", "The remaining notes are on the crystal's structure and ground state.", "r²SCAN binds trivalent Yb too weakly, by about 0.6 eV for each Yb atom beyond its usual error, and divalent YbCl₂ by 0.4, in our tests against measurement. It also puts Yb's filled 4f levels too high, which narrows the gap of a compound of divalent Yb or closes it.", "Beside the open 4f shell of trivalent Ce, Eu or Yb, the gap in r²SCAN+rVV10 usually opens at the 4f levels, and was 4 to 8 times too narrow in our tests on five oxides.", "r²SCAN+rVV10 can choose the wrong magnetic order, or give one to a crystal that really has none."], "caution": "Some of these results are doubtful; see the notes after them.", "structure": {"cell": {"a": 6.755, "b": 30.194, "c": 7.349}, "sites": [["Na", "4b", 0, 0.1427, 0.25], ["Yb", "4b", 0, 0.6958, 0.25], ["H", "8c", 0.1218, 0.1038, 0.5969], ["H", "8c", 0.1071, 0.0984, 0.9133], ["H", "8c", 0.1089, 0.3498, 0.3881], ["H", "8c", 0.1834, 0.0523, 0.2367], ["H", "8c", 0.1836, 0.03, 0.7672], ["H", "8c", 0.2238, 0.292, 0.2306], ["C", "4b", 0, 0.4156, 0.25], ["C", "4b", 0, 0.465, 0.25], ["C", "4b", 0, 0.557, 0.25], ["C", "4b", 0, 0.6059, 0.25], ["C", "8c", 0.0913, 0.2868, 0.3133], ["C", "8c", 0.1102, 0.2432, 0.4138], ["C", "8c", 0.1792, 0.466, 0.7423], ["C", "8c", 0.1786, 0.4882, 0.2593], ["O", "8c", 0.0121, 0.1007, 0.5131], ["O", "8c", 0.046, 0.2418, 0.573], ["O", "8c", 0.0743, 0.3206, 0.4465], ["O", "8c", 0.1595, 0.3952, 0.2864], ["O", "8c", 0.1619, 0.3727, 0.7501], ["O", "8c", 0.1861, 0.2106, 0.3312]], "relaxed_in": "r²SCAN+rVV10", "starting_structure": "a measured one from the Crystallography Open Database"}, "values": {"sites": {"Na": {"Vzz_1e21_V_per_m2": -0.62, "asymmetry": 0.17, "Vzz_axis": "at 48° to its shortest bond (to O)", "isotope": "23Na", "quadrupole_coupling_size_MHz": 1.56, "highest_NQR_line_MHz": 0.781}, "Yb": {"Vzz_1e21_V_per_m2": null}, "H1": {"Vzz_1e21_V_per_m2": 4.06, "asymmetry": 0.12, "isotope": "2H", "quadrupole_coupling_size_MHz": 0.281, "highest_NQR_line_MHz": 0.219}, "H2": {"Vzz_1e21_V_per_m2": 3.78, "asymmetry": 0.13, "isotope": "2H", "quadrupole_coupling_size_MHz": 0.262, "highest_NQR_line_MHz": 0.205}, "H3": {"Vzz_1e21_V_per_m2": 2.47, "asymmetry": 0.19, "isotope": "2H", "quadrupole_coupling_size_MHz": 0.171, "highest_NQR_line_MHz": 0.136}, "H4": {"Vzz_1e21_V_per_m2": 2.86, "asymmetry": 0.06, "isotope": "2H", "quadrupole_coupling_size_MHz": 0.198, "highest_NQR_line_MHz": 0.151}, "H5": {"Vzz_1e21_V_per_m2": 2.91, "asymmetry": 0.06, "isotope": "2H", "quadrupole_coupling_size_MHz": 0.201, "highest_NQR_line_MHz": 0.154}, "H6": {"Vzz_1e21_V_per_m2": 2.49, "asymmetry": 0.07, "isotope": "2H", "quadrupole_coupling_size_MHz": 0.172, "highest_NQR_line_MHz": 0.132}, "C1": {"Vzz_1e21_V_per_m2": 3.99, "asymmetry": 0.41}, "C2": {"Vzz_1e21_V_per_m2": 2.6, "asymmetry": 0.54}, "C3": {"Vzz_1e21_V_per_m2": 2.46, "asymmetry": 0.58}, "C4": {"Vzz_1e21_V_per_m2": 3.88, "asymmetry": 0.44}, "C5": {"Vzz_1e21_V_per_m2": 3.73, "asymmetry": 0.39}, "C6": {"Vzz_1e21_V_per_m2": 4.13, "asymmetry": 0.34}, "C7": {"Vzz_1e21_V_per_m2": 3.45, "asymmetry": 0.11}, "C8": {"Vzz_1e21_V_per_m2": 3.21, "asymmetry": 0.12}, "O1": {"Vzz_1e21_V_per_m2": -14.5, "asymmetry": 0.85, "isotope": "17O", "quadrupole_coupling_size_MHz": 9.0, "highest_NQR_line_MHz": 2.44}, "O2": {"Vzz_1e21_V_per_m2": -12.9, "asymmetry": 0.4, "isotope": "17O", "quadrupole_coupling_size_MHz": 7.97, "highest_NQR_line_MHz": 2.32}, "O3": {"Vzz_1e21_V_per_m2": -15.9, "asymmetry": 0.86, "isotope": "17O", "quadrupole_coupling_size_MHz": 9.85, "highest_NQR_line_MHz": 2.67}, "O4": {"Vzz_1e21_V_per_m2": -12.5, "asymmetry": 0.62, "isotope": "17O", "quadrupole_coupling_size_MHz": 7.76, "highest_NQR_line_MHz": 2.19}, "O5": {"Vzz_1e21_V_per_m2": -10.6, "asymmetry": 0.78, "isotope": "17O", "quadrupole_coupling_size_MHz": 6.59, "highest_NQR_line_MHz": 1.81}, "O6": {"Vzz_1e21_V_per_m2": -12.5, "asymmetry": 0.76, "isotope": "17O", "quadrupole_coupling_size_MHz": 7.72, "highest_NQR_line_MHz": 2.13}}}, "ground_state": {"method": "r²SCAN+rVV10", "program": "dft", "energy_above_hull_meV_per_atom": 131, "magnetic_order": "ferromagnetic", "kind_of_order_is_decided_in_this_method": false}, "notes_on_the_results": {"notes": ["In 10²¹ V/m², Vzz comes out as −3.7 (asymmetry 0.72) at Yb. That isn't given as a value, since the f shell may be partly filled, and this calculation can't be relied on for which of its orbitals are filled.", "Where the asymmetry is near 1, Vzz's sign and axis say little.", "The remaining notes are on the crystal's structure and ground state.", "The magnetic order is undecided, since the lowest states are too close to rank with confidence."]}, "run_times": {"this_property": ["r²SCAN+rVV10 single point with electric field gradients (76 atoms, 60 k-points, spin-polarised): 4.8 min on 16 vCPUs (AMD EPYC)."]}}